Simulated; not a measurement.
{"formula": "Tl6TaCl12", "space_group": "R-3", "property": "plasma frequency and Fermi velocity", "method": {"name": "r²SCAN+rVV10", "program": "The DFT code and BoltzTraP2 26.3.1", "known_error": "In our tests on 28 metals, its plasma frequencies missed the measured ones by 13% in the median and were mostly too high, most of all in the magnets Fe and FeSn, at 1.7 and 2.6 times the measured."}, "notes": ["BoltzTraP2 interpolated the bands from 188 irreducible k-points. The sums over the Fermi surface are at 300 K, without spin–orbit coupling. The plasma frequency is Drude's, unscreened. All electrons are taken to have one mean free path λ, which isn't calculated. Correlations that make electrons heavier are left out.", "These are the figures of the magnetic order that is given, and can change much with that order.", "The remaining notes are on the crystal's structure and ground state.", "Without a U, r²SCAN+rVV10 can turn an insulating oxide or halide with moments into a metal.", "r²SCAN+rVV10 can give a metal moments that are too large, or that the real one lacks, and can choose the wrong order."], "caution": "The crystal's structure or ground state is in some doubt; see the notes after the results.", "values": {"plasma_frequency_eV": 0.95, "rms_fermi_velocity_1e5_m_per_s": 1.26, "resistivity_times_mean_free_path_1e-16_ohm_m2": 74.5, "lowest_plasma_frequency_eV": 0.22, "highest_plasma_frequency_eV": 1.15, "resistivity_times_mean_free_path_along_best_axis_1e-16_ohm_m2": 50.9, "resistivity_times_mean_free_path_along_worst_axis_1e-16_ohm_m2": null, "spin_polarisation_of_current_percent": -56}, "structure": {"cell": {"a": 12.945, "c": 11.967}, "sites": [["Tl", "18f", 0.044, 0.2691, 0.6191], ["Ta", "3a", 0, 0, 0], ["Cl", "18f", 0.0355, 0.2045, 0.377], ["Cl", "18f", 0.0677, 0.1714, 0.8868]], "relaxed_in": "r²SCAN+rVV10", "starting_structure": "a calculated one from the Alexandria database"}, "ground_state": {"method": "r²SCAN+rVV10", "program": "dft", "energy_above_hull_meV_per_atom": 106, "magnetic_order": "ferromagnetic", "kind_of_order_is_decided_in_this_method": false}, "notes_on_the_results": {"notes": ["The plasma frequency is 1.15 eV in the ab plane and 0.22 along c, with a root mean square of 0.95.", "The resistivity times λ is 50.9 × 10⁻¹⁶ Ω m² in the ab plane and 1000 along c, with a harmonic mean of 74.5. A product of over 999 isn't given as a value, since it is only rough, and the k-mesh's noise can make it far too low.", "The mean plasma frequency is 0.45 eV for the majority spin and 0.84 eV for the minority spin, which add in squares. In these sums the two spins have 0.16 and 0.50 states per eV and atom, with root-mean-square velocities of 1.19 and 1.28 × 10⁵ m/s. With one relaxation time, the current's spin polarisation is 56%, in favour of the minority spin.", "The remaining notes are on the crystal's structure and ground state.", "The crystal's relaxation moved far from the starting structure.", "The magnetic order is undecided, since no order with opposed spins was tried.", "The ground state's Fermi level lies about 0.2 eV below a gap of about 1.7 eV, with 1 hole between them for every 19 atoms."]}, "run_times": {"this_property": ["r²SCAN+rVV10 single point with band energies, 5 runs (19 atoms, 160 k-points, spin-polarised): from 51 s (bands at 30 k-points) to 3.8 min (bands at 320 k-points) on 16 vCPUs (Intel Xeon), summing to 10 min.", "BoltzTraP2, band interpolation and Boltzmann transport, 3 runs (19 atoms, 10 bands): from 2 s (64 irreducible k-points) to 3 s (188 irreducible k-points) on 4 vCPUs (AMD EPYC), summing to 8 s.", "Together these used 2.8 vCPU-hours."]}}